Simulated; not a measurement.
{"formula": "Ba3In2O6", "space_group": "I4/mmm", "property": "point defect", "of": {"defect": "Cl on O's site", "site": ["O", "4e", 0, 0, 0.3016]}, "method": {"name": "r²SCAN supercell at one k-point, searched from several starting structures in PBEsol, relaxed in VASP, given its energies by single points in our DFT code, corrected for its size, and set against HSE06's band edges", "program": "VASP 6.6.1 for the supercells' structures, with our DFT code for their energies, our DFT code for the band edges and the permittivity, and pydefect 0.10.1 for the correction", "known_error": "Twenty donors' levels were 0.15 eV from measured ones on average, but the seven deeper than 0.1 eV were 0.4 off and the worst 1.4; formation energies were 0.5 eV off for Schottky and Frenkel pairs, nearly all in halides, and a like calculation of neutral oxygen vacancies was 0.8 eV off. All those tests but the oxygen vacancies' had VASP's energies for the supercells, and not our DFT code's. The cells weren't relaxed again in our DFT code, which would usually change the energies only slightly."}, "notes": ["Only the nearest neighbours are listed, so longer bonds may be left out.", "The remaining notes are on the crystal's structure and ground state.", "The gap of an oxide of Zn, Cd, In or tetravalent Sn in r²SCAN is often half the real one."], "caution": "Some of these results are doubtful; see the notes after them.", "values": {"host_band_gap_eV": 2.1, "stable_charges": [1, 0], "further_charges_may_be_stable": true, "transition_levels": [{"charges": "+1/0", "above_valence_band_eV": 2.09, "below_conduction_band_eV": 0.01, "kind": "shallow donor"}], "formation_energy_with_fermi_level_at_valence_band_top_eV": {"+1": -0.55, "0": 1.54}, "formation_energy_with_fermi_level_in_mid_gap_eV": 0.5, "growth_for_these_energies": {"favours_the_defect": "most", "chemical_potentials_from_elements_at_0_K_eV": {"Cl": -3.58, "O": -3.16}, "in_equilibrium_with": ["solid BaIn₇ (structure by analogy)", "solid BaIn₂O₄ from OQMD", "solid Ba₂InO₃Cl from the Materials Project"]}}, "structure": {"cell": {"a": 4.203, "c": 21.653}, "sites": [["Ba", "2a", 0, 0, 0], ["Ba", "4e", 0, 0, 0.1831], ["In", "4e", 0, 0, 0.3977], ["O", "4e", 0, 0, 0.3016], ["O", "8g", 0, 0.5, 0.084]], "relaxed_in": "r²SCAN", "starting_structure": "a measured one from the Crystallography Open Database"}, "ground_state": {"method": "r²SCAN", "program": "our DFT code", "energy_above_hull_meV_per_atom": 0, "magnetic_order": "none"}, "notes_on_the_results": {"notes": ["Charges from +1 to −1 were calculated, in a supercell of 99 atoms whose images lie 12.6 Å apart. There, at one mean-value k-point, away from Γ, VASP relaxed eight defect structures with PBEsol, and then, with r²SCAN, the best at each charge that the defect held. A relaxation stops, often at its first step in the second functional, once it is predicted to gain under 4 meV more in the first or 8 meV in the second, and that gain is counted. One that runs out of steps may have up to 50 meV left. The size correction (after Kumagai and Oba) uses a static permittivity of 17 to 25 by axis. Of two sites it is on the one that is lowest at a charge of +1, by 0.96 eV in PBEsol. Its other charges were started only there, and on another site its levels may differ.", "Aligned by the mean electrostatic potential, HSE06's valence-band top lies 0.57 eV below r²SCAN's, and its conduction-band bottom 0.19 eV above r²SCAN's, whose gap is 1.33 eV with the supercell's settings. Unless it is said below, a deep level stays put while those edges move, so its depth changes by that edge's shift.", "The formation energies and levels are from single points in our DFT code with r²SCAN, at the same k-point, on the structures that VASP relaxed: the perfect cell's and the defect's at a charge of +1. The elements' energies are our DFT code's too, as the chemical potentials are. The structures, the spins, the orbitals that decide which states count and the band masses are VASP's. So are r²SCAN's own gap and band edges above.", "The level (+1/0) is shallow: no deeper state of its electron was found by a search that began in PBEsol, and a hydrogen-like model with a calculated band mass of 0.37 free-electron masses binds it by roughly 0.01 eV.", "At a charge of +1, it has 1 In at 2.52 Å and 5 Ba at 2.81 to 3.16 Å, where O had 1 In at 2.08 Å and 5 Ba at 2.57 to 2.99 Å.", "At a charge of −1 the extra electrons spread widely from each of the search's usual starting structures that settled in PBEsol, whose conduction band lies too low. So three distorted starting structures were relaxed again at a k-point where that band lies 0.74 eV higher. None gave a settled structure with those electrons localised in the gap. A DX centre isn't ruled out.", "Cl₂ and O₂ are taken as no richer than at 1000 K and 1 bar, and all else is at 0 K. With the Fermi level less than 0.55 eV above the valence-band top its energy is below zero, so it would form until it had pushed the Fermi level back."]}, "run_times": {"this_property": ["Our DFT code, r²SCAN single point, 3 runs: from 6 s (11 atoms, 64 k-points) to 47 s (99 atoms, 1 k-point, charged cell) on 4 vCPUs, summing to 84 s.", "Our DFT code, HSE06 single point with band energies (11 atoms, 147 k-points, bands at 2 k-points): 84 s on 16 vCPUs (AMD EPYC).", "Our DFT code, r²SCAN single point with band energies (11 atoms, 147 k-points, bands at 4 k-points): 22 s on 4 vCPUs (Intel Xeon).", "Our DFT code, r²SCAN DFPT Γ-point phonons, permittivity and Born charges with their ground state (11 atoms, 100 k-points, further k-points of its own for the field's response): 35 s on 16 vCPUs (AMD EPYC).", "pydefect, finite-size charge corrections, 10 runs: 2 to 3 s each on 4 vCPUs, summing to 27 s.", "Its runs, timed or not, include those on the perfect crystal, and any on an element, but not those behind its hull of competing phases."]}}